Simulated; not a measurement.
{"formula": "Cu2GeO4", "space_group": "I4_1/amd", "property": "altermagnetism and spin splitting", "method": {"name": "r²SCAN", "program": "dft", "known_error": "Its classing of a given order agreed with a second analysis for all 137 antiferromagnets in our tests, so it is as sure as the calculated order and structure."}, "notes": ["In the calculated order, spins are opposed in half of the Cu–Cu pairs at 2.78 Å and in 3/4 at 3.14 Å. The real crystal's pattern can be another.", "The remaining notes are on the crystal's structure and ground state.", "r²SCAN can choose the wrong magnetic order, or give one to a crystal that really has none."], "caution": "The crystal's structure or ground state is in some doubt; see the notes after the results.", "values": {"is_altermagnet": false, "largest_spin_moment_within_a_sphere_μB": 0.67, "best_other_order_less_best_altermagnet_meV_per_magnetic_atom": -20}, "measured": ["Measured: ordered moment 0.89 μB (for Cu, 2 K, neutron powder diffraction).", "Measured: ordered moment 0.89 μB (for Cu, roughly, at 2 K, by neutron diffraction, on a powder)."], "structure": {"origin_choice": 2, "cell": {"a": 5.556, "c": 9.809}, "sites": [["Cu", "8c", 0, 0, 0], ["Ge", "4b", 0, 0.25, 0.375], ["O", "16h", 0, 0.0094, 0.73]], "relaxed_in": "r²SCAN", "starting_structure": "a calculated one from the Materials Project"}, "ground_state": {"method": "r²SCAN", "program": "dft", "energy_above_hull_meV_per_atom": 42, "magnetic_order": "antiferromagnetic"}, "notes_on_the_results": {"notes": ["It isn't an altermagnet, since a translation takes one spin's atoms to the other's, which makes the two spins' bands the same at every k-point. Of the orders that were searched, the best altermagnet lies 20 meV per Cu higher. That compares the best order of each sort on the structure and k-points of the search's rougher runs, and so leaves out what each gains by relaxing.", "The remaining notes are on the crystal's structure and ground state.", "Without a U, the gap in r²SCAN of a compound with moments on an open d shell can be several times too narrow."]}}